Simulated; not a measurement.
{"formula": "KCo(HCO2)3", "space_group": "C2/c", "property": "phonon spectrum", "method": {"name": "harmonic phonons by finite displacements in r²SCAN+U", "program": "The DFT code for the forces and phonopy 4.13 for the interpolation, with our own scripts for the force constants and sums", "known_error": "In our tests of r²SCAN on magnetic insulators, mostly with a U, the highest optical frequency at Γ, without any longitudinal shift, was typically 1% from the measured one and at worst 35% (17 crystals), and the entropy, which lacks the spins' part, up to 22% too low (4)."}, "notes": ["The force constants are from frozen waves at 6 distinct wavevectors, on a superlattice that is at least 13 Å across.", "The LO–TO splitting is from Born charges and ε∞ found by perturbation theory with PBEsol+U, on the crystal as relaxed in PBEsol+U, with a U of 3.32 eV on Co, so the longitudinal modes and the highest frequency are less sure than the rest.", "The sums over the modes are given whether or not the crystal survives to each temperature, and leave out anharmonicity, thermal expansion and the spins' part.", "An instability between the calculated wavevectors could be missed, as could a weak one to a uniform strain.", "The Debye temperature is that of a Debye spectrum with the same mean frequency, and can lie far from the usual one, which rests on the sound waves.", "The dispersion's lines are in the reciprocal axes of the conventional cell, and run from Γ up to the wave that doubles the primitive cell. A point with * is interpolated, which is least sure for the lowest branches, and can make a real mode imaginary. At ζ = 0 the longitudinal modes have their shift for that direction.", "Wavevectors q are in the reciprocal axes of the conventional cell.", "The remaining notes are on the crystal's structure and ground state.", "In our tests on oxides, the gap in r²SCAN with a U missed measured ones by 0.5 eV on average, and was about as often too wide as too narrow.", "r²SCAN+U can choose the wrong magnetic order, or give one to a crystal that really has none."], "caution": "The crystal's structure or ground state is in some doubt; see the notes after the results.", "structure": {"cell": {"a": 10.752, "b": 8.982, "c": 6.819, "beta": 94.53}, "sites": [["K", "4e", 0, 0.1019, 0.25], ["Co", "4c", 0.25, 0.25, 0], ["H", "4e", 0, 0.6206, 0.25], ["H", "8f", 0.1179, 0.4492, 0.4789], ["C", "4e", 0, 0.7434, 0.25], ["C", "8f", 0.1794, 0.4442, 0.3567], ["O", "8f", 0.07, 0.1912, 0.8785], ["O", "8f", 0.1653, 0.3336, 0.2451], ["O", "8f", 0.2452, 0.9503, 0.6585]], "relaxed_in": "r²SCAN+U (U = 2.3 eV on Co)", "starting_structure": "a measured one from the Crystallography Open Database"}, "values": {"has_imaginary_modes": false, "highest_frequency_cm-1": 2961, "optical_frequencies_at_gamma_cm-1": [58, 69, 76, 86, 100, 120, 124, 125, 125, 134, 141, 142, 143, 151, 158, 161, 161, 164, 166, 173, 180, 183, 183, 192, 194, 202, 202, 209, 211, 217, 235, 239, 240, 241, 254, 254, 268, 270, 285, 291, 299, 306, 306, 318, 342, 777, 777, 783, 789, 794, 795, 1048, 1051, 1053, 1056, 1059, 1061, 1370, 1374, 1380, 1380, 1389, 1390, 1395, 1400, 1404, 1406, 1407, 1410, 1583, 1594, 1604, 1605, 1626, 1689, 2944, 2946, 2949, 2949, 2956, 2961], "frequencies_at_zone_boundary_cm-1": {"q = (1/2, 1/2, 1/2)": [51, 60, 75, 77, 77, 79, 97, 99, 102, 109, 112, 114, 130, 132, 138, 143, 148, 157, 159, 161, 168, 169, 177, 182, 186, 188, 189, 197, 201, 210, 214, 220, 220, 233, 242, 243, 243, 251, 265, 270, 276, 289, 294, 298, 300, 318, 322, 335, 781, 783, 784, 785, 793, 796, 1051, 1051, 1053, 1054, 1060, 1060, 1376, 1376, 1380, 1380, 1389, 1390, 1398, 1398, 1405, 1406, 1408, 1409, 1582, 1605, 1613, 1630, 1639, 1694, 2947, 2947, 2948, 2950, 2958, 2959], "q = (1/2, 1/2, 0)": [52, 58, 63, 64, 64, 83, 100, 104, 107, 107, 118, 120, 135, 136, 141, 143, 148, 149, 156, 170, 172, 173, 176, 177, 181, 188, 191, 192, 204, 206, 212, 213, 226, 230, 239, 244, 248, 257, 262, 263, 270, 273, 298, 303, 315, 320, 327, 333, 778, 778, 785, 787, 795, 796, 1049, 1051, 1053, 1056, 1060, 1061, 1373, 1375, 1381, 1382, 1390, 1391, 1396, 1400, 1403, 1406, 1408, 1411, 1591, 1599, 1612, 1615, 1672, 1682, 2944, 2946, 2948, 2950, 2958, 2960], "q = (1, 0, 0)": [54, 60, 67, 77, 85, 86, 93, 95, 107, 110, 112, 117, 122, 129, 134, 141, 152, 157, 159, 163, 166, 172, 181, 183, 183, 189, 189, 196, 203, 205, 215, 219, 220, 242, 242, 244, 247, 258, 259, 261, 281, 281, 296, 302, 302, 315, 323, 329, 778, 780, 781, 790, 791, 797, 1049, 1051, 1053, 1056, 1060, 1061, 1376, 1377, 1378, 1383, 1387, 1392, 1396, 1399, 1403, 1407, 1409, 1409, 1588, 1598, 1611, 1639, 1642, 1686, 2946, 2947, 2948, 2950, 2956, 2961], "q = (0, 0, 1/2)": [56, 56, 62, 62, 90, 90, 98, 98, 100, 100, 117, 117, 133, 133, 143, 143, 149, 149, 157, 157, 166, 166, 181, 181, 193, 193, 197, 197, 201, 201, 216, 216, 221, 221, 238, 238, 246, 246, 270, 270, 283, 283, 289, 289, 319, 319, 333, 333, 781, 781, 785, 785, 794, 794, 1051, 1051, 1054, 1054, 1060, 1060, 1374, 1374, 1381, 1381, 1390, 1390, 1398, 1398, 1405, 1405, 1410, 1410, 1599, 1599, 1606, 1606, 1674, 1674, 2946, 2946, 2949, 2949, 2958, 2958], "q = (1, 0, 1/2)": [71, 71, 82, 82, 84, 84, 92, 92, 93, 93, 111, 111, 120, 120, 144, 144, 150, 150, 158, 158, 168, 168, 180, 180, 191, 191, 196, 196, 207, 207, 217, 217, 226, 226, 236, 236, 251, 251, 272, 272, 275, 275, 294, 294, 317, 317, 324, 324, 780, 780, 787, 787, 794, 794, 1051, 1051, 1054, 1054, 1060, 1060, 1376, 1376, 1384, 1384, 1390, 1390, 1396, 1396, 1405, 1405, 1408, 1408, 1592, 1592, 1598, 1598, 1683, 1683, 2947, 2947, 2950, 2950, 2958, 2958]}, "dispersion_cm-1": {"(ζ, 0, 0)": {"ζ = 0": [0, 0, 0, 58, 69, 79, 86, 101, 120, 124, 125, 125, 134, 141, 142, 144, 157, 158, 161, 161, 164, 166, 173, 180, 183, 183, 192, 194, 202, 202, 209, 211, 222, 235, 239, 240, 245, 254, 254, 270, 273, 285, 297, 299, 306, 318, 342, 342, 777, 779, 783, 789, 794, 795, 1048, 1051, 1053, 1056, 1059, 1061, 1370, 1379, 1380, 1380, 1389, 1391, 1395, 1400, 1404, 1407, 1408, 1410, 1583, 1594, 1604, 1626, 1647, 1689, 2944, 2949, 2949, 2949, 2956, 2961], "ζ = 1/2*": [34, 42, 58, 74, 80, 84, 87, 94, 111, 118, 119, 120, 123, 139, 142, 143, 149, 155, 155, 167, 168, 173, 174, 175, 185, 188, 188, 193, 203, 204, 209, 217, 230, 234, 237, 242, 245, 252, 264, 268, 271, 286, 290, 297, 311, 318, 334, 336, 778, 780, 782, 790, 793, 796, 1049, 1051, 1053, 1056, 1060, 1061, 1373, 1379, 1379, 1381, 1388, 1391, 1396, 1400, 1402, 1408, 1408, 1410, 1591, 1596, 1602, 1631, 1645, 1688, 2945, 2948, 2948, 2950, 2956, 2961], "ζ = 1": [54, 60, 67, 77, 85, 86, 93, 95, 107, 110, 112, 117, 122, 129, 134, 141, 152, 157, 159, 163, 166, 172, 181, 183, 183, 189, 189, 196, 203, 205, 215, 219, 220, 242, 242, 244, 247, 258, 259, 261, 281, 281, 296, 302, 302, 315, 323, 329, 778, 780, 781, 790, 791, 797, 1049, 1051, 1053, 1056, 1060, 1061, 1376, 1377, 1378, 1383, 1387, 1392, 1396, 1399, 1403, 1407, 1409, 1409, 1588, 1598, 1611, 1639, 1642, 1686, 2946, 2947, 2948, 2950, 2956, 2961]}, "(0, ζ, 0)": {"ζ = 0": [0, 0, 0, 58, 69, 76, 86, 101, 120, 124, 125, 127, 134, 141, 142, 143, 151, 158, 161, 162, 164, 168, 173, 180, 183, 183, 194, 202, 202, 202, 209, 217, 217, 235, 239, 241, 242, 254, 255, 268, 270, 291, 299, 306, 306, 318, 325, 343, 777, 777, 783, 789, 795, 797, 1048, 1051, 1053, 1056, 1059, 1061, 1370, 1374, 1380, 1384, 1390, 1391, 1395, 1400, 1404, 1406, 1407, 1412, 1583, 1594, 1605, 1626, 1682, 1689, 2944, 2945, 2949, 2949, 2959, 2961], "ζ = 1/2*": [40, 52, 60, 70, 71, 76, 98, 100, 104, 108, 121, 127, 135, 137, 138, 141, 145, 155, 160, 165, 169, 173, 174, 179, 181, 191, 192, 193, 202, 207, 213, 214, 227, 230, 238, 244, 249, 255, 260, 263, 264, 296, 299, 304, 311, 314, 324, 328, 778, 779, 785, 787, 794, 797, 1049, 1051, 1053, 1056, 1060, 1061, 1373, 1375, 1381, 1382, 1390, 1391, 1396, 1400, 1403, 1406, 1408, 1411, 1585, 1605, 1612, 1618, 1672, 1685, 2945, 2946, 2948, 2950, 2958, 2960], "ζ = 1": [54, 60, 67, 77, 85, 86, 93, 95, 107, 110, 112, 117, 122, 129, 134, 141, 152, 157, 159, 163, 166, 172, 181, 183, 183, 189, 189, 196, 203, 205, 215, 219, 220, 242, 242, 244, 247, 258, 259, 261, 281, 281, 296, 302, 302, 315, 323, 329, 778, 780, 781, 790, 791, 797, 1049, 1051, 1053, 1056, 1060, 1061, 1376, 1377, 1378, 1383, 1387, 1392, 1396, 1399, 1403, 1407, 1409, 1409, 1588, 1598, 1611, 1639, 1642, 1686, 2946, 2947, 2948, 2950, 2956, 2961]}, "(0, 0, ζ)": {"ζ = 0": [0, 0, 0, 58, 69, 84, 86, 101, 120, 124, 125, 125, 134, 141, 142, 144, 152, 158, 161, 161, 164, 166, 173, 180, 183, 191, 192, 194, 202, 202, 209, 211, 223, 235, 239, 240, 249, 254, 254, 270, 273, 285, 297, 305, 306, 318, 327, 342, 777, 781, 783, 789, 794, 795, 1048, 1051, 1053, 1056, 1059, 1061, 1370, 1376, 1380, 1380, 1389, 1391, 1395, 1400, 1404, 1407, 1410, 1410, 1583, 1594, 1604, 1623, 1659, 1689, 2944, 2948, 2949, 2949, 2956, 2961], "ζ = 1/4*": [31, 35, 52, 67, 70, 84, 87, 103, 108, 120, 122, 123, 131, 135, 145, 146, 148, 155, 155, 158, 166, 172, 174, 179, 189, 192, 192, 198, 202, 203, 210, 214, 222, 228, 238, 241, 246, 247, 258, 277, 278, 287, 290, 295, 316, 318, 327, 340, 779, 782, 783, 788, 794, 795, 1049, 1052, 1052, 1055, 1059, 1061, 1372, 1377, 1378, 1383, 1389, 1390, 1396, 1400, 1403, 1406, 1410, 1410, 1590, 1595, 1603, 1619, 1663, 1685, 2945, 2948, 2949, 2949, 2957, 2960], "ζ = 1/2": [56, 56, 62, 62, 90, 90, 98, 98, 100, 100, 117, 117, 133, 133, 143, 143, 149, 149, 157, 157, 166, 166, 181, 181, 193, 193, 197, 197, 201, 201, 216, 216, 221, 221, 238, 238, 246, 246, 270, 270, 283, 283, 289, 289, 319, 319, 333, 333, 781, 781, 785, 785, 794, 794, 1051, 1051, 1054, 1054, 1060, 1060, 1374, 1374, 1381, 1381, 1390, 1390, 1398, 1398, 1405, 1405, 1410, 1410, 1599, 1599, 1606, 1606, 1674, 1674, 2946, 2946, 2949, 2949, 2958, 2958]}}, "density_of_states": {"bin_width_cm-1": 200, "percent_of_modes": [33, 24, 0, 7, 0, 7, 9, 7, 5, 0, 0, 0, 0, 0, 7]}, "mean_frequency_cm-1": 764, "mean_frequency_by_element_cm-1": {"K": 129, "Co": 197, "H": 1600, "C": 910, "O": 472}, "debye_temperature_of_the_mean_frequency_K": 1465, "widest_gap_cm-1": 1245, "branch_groups": [{"branches": 48, "range_cm-1": [0, 345], "kinetic_energy_percent": {"O": 53, "C": 15, "Co": 12, "K": 12}}, {"branches": 6, "range_cm-1": [777, 797], "kinetic_energy_percent": {"O": 74, "C": 24}}, {"branches": 6, "range_cm-1": [1048, 1061], "kinetic_energy_percent": {"H": 56, "C": 38}}, {"branches": 12, "range_cm-1": [1370, 1412], "kinetic_energy_percent": {"H": 46, "O": 34, "C": 21}}, {"branches": 6, "range_cm-1": [1582, 1699], "kinetic_energy_percent": {"C": 70, "O": 26}}, {"branches": 6, "range_cm-1": [2944, 2961], "kinetic_energy_percent": {"H": 93}}], "zero_point_energy_meV_per_atom": 142.0, "vibrational_free_energy_meV_per_atom": {"50 K": 142, "100 K": 140, "200 K": 130, "298 K": 114, "600 K": 38, "1000 K": -107}, "vibrational_entropy_J_per_K_mol_atoms": {"50 K": 1.6, "100 K": 5.6, "200 K": 12.9, "298 K": 18.2, "600 K": 29.6, "1000 K": 39.9}, "isochoric_heat_capacity_J_per_K_mol_atoms": {"50 K": 3.4, "100 K": 8.3, "200 K": 12.4, "298 K": 14.3, "600 K": 18.6, "1000 K": 21.4}, "isochoric_specific_heat_at_298_K_J_per_g_K": 0.861, "mean_on_site_force_constant_N_per_m": {"K": 43, "Co": 171, "H": 211, "C": 917, "O": 425}, "rms_displacement_along_one_axis_at_298_K_Å": {"K": 0.14, "Co": 0.107, "H": 0.237, "C": 0.129, "O": 0.142}, "rms_displacement_along_one_axis_at_0_K_Å": {"K": 0.063, "Co": 0.046, "H": 0.158, "C": 0.067, "O": 0.072}, "rms_displacement_by_axis_at_298_K_Å": {"K": {"a": 0.14, "b": 0.123, "c": 0.153}, "Co": {"a": 0.108, "b": 0.103, "c": 0.112}, "H": {"a": 0.259, "b": 0.201, "c": 0.245}, "C": {"a": 0.134, "b": 0.122, "c": 0.129}, "O": {"a": 0.144, "b": 0.134, "c": 0.148}}}, "ground_state": {"method": "r²SCAN+U", "program": "dft", "energy_above_hull_meV_per_atom": 117, "magnetic_order": "ferromagnetic", "kind_of_order_is_decided_in_this_method": false}, "notes_on_the_results": {"notes": ["The optical frequencies at Γ are without the shift of the longitudinal modes, which takes none above the highest.", "The zone's boundary is listed only where a wave doubles the cell. The softest mode there has 42% of its kinetic energy on O, 32% on Co and 15% on K. H moves furthest.", "The forces are those of its calculated ferromagnetic order at 0 K.", "The remaining notes are on the crystal's structure and ground state.", "The lowest calculated mixture of competing phases rests on the fitted energy of Co, with which that metal's compounds are usually off by 0.1 eV for each of its atoms, and seldom by over 0.3. Alloys and other metal-rich compounds of Co are left out in r²SCAN+U, and one of them might lower the mixture.", "The magnetic order is undecided, since the lowest states are too close to rank with confidence.", "The gap depends on the order: in r²SCAN+U and on the same k-points, another state, with opposed spins and no net moment, has a gap that is 0.14 eV wider."]}, "run_times": {"this_property": ["r²SCAN+U single point, 203 runs (spin-polarised): from 11 s (28 atoms, 32 k-points) to 2.0 min (56 atoms, 16 k-points) on 16 vCPUs, summing to 2.8 h.", "PBEsol+U single point, 2 runs (28 atoms, 30 k-points, spin-polarised): 20 to 26 s each on 4 vCPUs (Intel Xeon).", "PBEsol+U single point (28 atoms, 147 k-points, spin-polarised): 15 s on 16 vCPUs (AMD EPYC).", "PBEsol+U search for the lowest filling of the orbitals (28 atoms, 8 k-points, spin-polarised, light settings): 35 s on 4 vCPUs (Intel Xeon).", "PBEsol+U relaxation (28 atoms, 30 k-points, spin-polarised, 8 steps): 52 s on 16 vCPUs (Intel Xeon).", "PBEsol+U single point with band energies, 2 runs (28 atoms, 147 k-points, spin-polarised): 10 s (bands at 14 k-points) and 32 s (bands at 78 k-points) on 16 vCPUs.", "PBEsol+U DFPT permittivity and Born charges with their ground state (28 atoms, 30 k-points, further k-points of its own for the field's response, spin-polarised): 3.0 min on 16 vCPUs (Intel Xeon).", "phonopy, phonon spectrum and thermal properties from given force constants (28 atoms): 7 s on 4 vCPUs (AMD EPYC).", "phonopy, phonon density of states from given force constants (28 atoms): 3 s on 4 vCPUs (AMD EPYC).", "phonopy, phonon dispersion from given force constants (28 atoms): 1 s on 4 vCPUs (AMD EPYC).", "Together these used 47 vCPU-hours."]}}